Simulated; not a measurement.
{"formula": "KThReN4", "space_group": "P2_1/m", "property": "Bader charges", "method": {"name": "r²SCAN, with Bader's analysis of the density", "program": "our DFT code", "known_error": "In our tests on over 100 crystals, our DFT code's and VASP's mean charges of an element differed by 0.01 e in the median, and by about 0.3 e at most, in perchlorates, where our DFT code's match a calculation with all the electrons."}, "notes": ["Sites are numbered by element in the order of the structure's list, and are given only where an element's atoms differ by 0.05 e or more.", "A Bader charge is not an oxidation state: in a salt it's usually smaller, and in an alloy it also counts how the atoms share the space.", "Our own script averages the atoms' charges, and gives any maximum of the density on a bond between two like atoms of a non-metal or metalloid to those atoms.", "The values leave out spin–orbit coupling.", "The remaining notes are on the crystal's structure and ground state.", "The gap in r²SCAN is typically 20 to 30% too narrow, by our tests."], "structure": {"cell": {"a": 6.275, "b": 5.906, "c": 7.883, "beta": 96.3}, "sites": [["K", "2e", 0.1484, 0.25, 0.3877], ["Th", "2e", 0.2936, 0.25, 0.9334], ["Re", "2e", 0.7852, 0.25, 0.8512], ["N", "2e", 0.9382, 0.25, 0.0548], ["N", "2e", 0.9931, 0.25, 0.7098], ["N", "4f", 0.4017, 0.512, 0.1592]], "relaxed_in": "r²SCAN", "starting_structure": "a calculated one from the Alexandria database"}, "values": {"mean_charges_e": {"K": 0.85, "Th": 2.54, "Re": 2.2, "N": -1.4}, "charges_of_unlike_sites_e": {"N1": -1.3, "N2": -1.41, "N3": -1.44}, "mean_basin_volumes_Å3": {"K": 21.5, "Th": 20.4, "Re": 12.9, "N": 18.9}}, "ground_state": {"method": "r²SCAN", "program": "our DFT code", "energy_above_hull_meV_per_atom": 19, "magnetic_order": "none"}, "notes_on_the_results": {"notes": ["The basins leave out 10% of the cell, where the density is under 0.001 electrons per bohr³."]}, "run_times": {"this_property": ["Our DFT code, r²SCAN single point with Bader charges (14 atoms, 150 k-points): 11 s on 16 vCPUs (Intel Xeon)."]}}